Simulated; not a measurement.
{"formula": "Ag3Zn4F12", "space_group": "Im-3", "property": "band gap", "method": {"name": "HSE06, without phonons or spin–orbit coupling", "program": "dft", "known_error": "In our tests HSE06 and r²SCAN disagreed on which magnets are half-metals, as on Co₂MnSi and Co₂FeSi, and we have no test of one spin's gap against measurement."}, "notes": ["HSE06 exaggerates a metal's splitting of the spins, and can make a half-metal of one that really has no such gap, or no moments.", "The calculation keeps the crystal's symmetry, so it could miss a gap that needs orbitals or charges to order, or atoms to pair.", "The remaining notes are on the crystal's structure and ground state.", "Without a U, r²SCAN can turn an insulating oxide or halide with moments into a metal.", "r²SCAN can give a metal moments that are too large, or that the real one lacks, and can choose the wrong order."], "caution": "The crystal's structure or ground state is in some doubt; see the notes after the results.", "structure": {"cell": {"a": 7.877}, "sites": [["Ag", "6b", 0, 0.5, 0.5], ["Zn", "8c", 0.25, 0.25, 0.25], ["F", "24g", 0, 0.2091, 0.2969]], "relaxed_in": "r²SCAN", "starting_structure": "a calculated one from the Alexandria database"}, "values": {"band_gap_eV": 0.0, "gap_of_one_spin_eV": 4.43, "sizes_of_the_largest_moments_within_atomic_spheres_μB": {"Ag": 0.23}}, "ground_state": {"method": "r²SCAN", "program": "dft", "energy_above_hull_meV_per_atom": 21, "band_gap_eV": 0.0, "magnetic_order": "ferromagnetic", "kind_of_order_is_decided_in_this_method": false}, "notes_on_the_results": {"notes": ["It is a half-metal in HSE06: the majority spin has a gap of 4.43 eV, with the Fermi level about 1.1 eV above the gap's lower edge.", "In r²SCAN it is a half-metal too.", "The remaining notes are on the crystal's structure and ground state.", "The magnetic order is undecided, since the lowest states are too close to rank with confidence."]}, "run_times": {"this_property": ["HSE06 single point with band energies (19 atoms, 4×4×4 k-mesh, bands at 4 k-points, spin-polarised): 3.0 min on 16 vCPUs (AMD EPYC).", "PBEsol+U single point (19 atoms, 3×3×3 k-mesh, spin-polarised): 7 s on 4 vCPUs (AMD EPYC).", "HSE06 single point (19 atoms, 4×4×4 k-mesh, spin-polarised): 74 s on 16 vCPUs (AMD EPYC).", "Together these used 68 vCPU-minutes."]}}